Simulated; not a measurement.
{"formula": "CsTl2NpI8", "space_group": "P-1", "property": "Mössbauer parameters", "of": {"nucleus": "237Np"}, "method": {"name": "r²SCAN", "program": "dft", "known_error": "In our tests its isomer shifts missed 6 measured ones by 6 mm/s on average, of a range of 92."}, "notes": ["The parameters are for atoms at rest. They are calculated with harder PAW data than usual. Velocities are for the γ ray of 59.54 keV. They are calculated without the U, on the structure and in the magnetic order that r²SCAN+U gave. The coupling is eQVzz, for the ground level's tabulated quadrupole moment Q of +3886 mb (Stone, IAEA, INDC(NDS)-0833, 2021).", "The isomer shift is against NpAl₂, from the density at the nucleus by a straight line that is fitted to the measured shifts of 6 sites. So few sites, of which only one is in a metal, make the known error itself unsure. The one of Np(VI) was missed by 16 mm/s when it was left out of the fit. We haven't compared this nucleus's calculated couplings with measured ones.", "Spin–orbit coupling is left out, which can move the gradients at and beside Tl, Np and I. In our tests it moved some heavy elements' by next to nothing, and Bi's in Bi₂Se₃ by over half.", "The gradients are those of the magnetic state, whose order, uneven filling of the orbitals or slight distortion can give a site a gradient or an asymmetry that the structure's symmetry forbids.", "The remaining notes are on the crystal's structure and ground state.", "The ground state's moments on neptunium are the spins alone, without the orbital moments that spin–orbit coupling brings. The real moments on neptunium, and their order, may be quite different, or they may vanish.", "r²SCAN+U can choose the wrong magnetic order, or give one to a crystal that really has none."], "caution": "The crystal's structure or ground state is in some doubt; see the notes after the results.", "values": {"sites": {"Np": {"isomer_shift_mm_per_s": 2, "quadrupole_coupling_mm_per_s": null}}}, "structure": {"cell": {"a": 6.707, "b": 8.263, "c": 10.244, "alpha": 88.48, "beta": 71.88, "gamma": 86.08}, "sites": [["Cs", "1a", 0, 0, 0], ["Tl", "2i", 0.3881, 0.5414, 0.311], ["Np", "1f", 0.5, 0, 0.5], ["I", "2i", 0.1755, 0.2707, 0.6144], ["I", "2i", 0.1996, 0.7542, 0.643], ["I", "2i", 0.2448, 0.4982, 0.0061], ["I", "2i", 0.3881, 0.9748, 0.2374]], "relaxed_in": "r²SCAN+U (U = 1 eV on Np)", "starting_structure": "a calculated one from the Alexandria database"}, "ground_state": {"method": "r²SCAN+U", "program": "dft", "energy_above_hull_meV_per_atom": 28, "magnetic_order": "ferromagnetic", "kind_of_order_is_decided_in_this_method": false}, "notes_on_the_results": {"notes": ["At Np the calculation gives a quadrupole coupling eQVzz of +14.54 mm/s, from Vzz = +7.43 at 77° to its shortest bond (to I) and η = 0.45, with Vzz in 10²¹ V/m².", "No quadrupole coupling is given as a value, since the f shell may be partly filled, and this calculation can't be relied on for which of its orbitals are filled.", "No hyperfine field is given, since at Np it usually comes mostly from the 5f electrons' orbital moment, which needs spin–orbit coupling.", "The remaining notes are on the crystal's structure and ground state.", "The magnetic order is undecided, since the states that were compared may fill their orbitals differently.", "The electrons with a U may settle in several states, and this is the lowest that a search found in this cell.", "The crystal comes out as a metal with its U, which suits insulators: a U favours moments, and an order of charges or orbitals that would open a gap can be missed."]}, "run_times": {"this_property": ["r²SCAN single point, 2 runs (12 atoms, spin-polarised): 42 s (24 k-points) and 5.2 min (196 k-points) on 16 vCPUs (Intel Xeon).", "r²SCAN single point with electric field gradients (12 atoms, 396 k-points, spin-polarised, 800 eV cutoff): 20 min on 32 vCPUs (Intel Xeon).", "r²SCAN single point with electric field gradients (12 atoms, 196 k-points, spin-polarised, 800 eV cutoff): 20 min on 16 vCPUs (Intel Xeon).", "Together these used 18 vCPU-hours."]}}